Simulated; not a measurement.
{"formula": "Pd4Pt5Sn4", "space_group": "I4/m", "property": "plasma frequency and Fermi velocity", "method": {"name": "r²SCAN", "program": "The DFT code and BoltzTraP2 26.3.1", "known_error": "In our tests on 28 metals, its plasma frequencies missed the measured ones by 13% in the median and were mostly too high, most of all in the magnets Fe and FeSn, at 1.7 and 2.6 times the measured."}, "notes": ["BoltzTraP2 interpolated the bands from 1076 irreducible k-points. The sums over the Fermi surface are at 300 K, without spin–orbit coupling. The plasma frequency is Drude's, unscreened. All electrons are taken to have one mean free path λ, which isn't calculated. Correlations that make electrons heavier are left out."], "structure": {"cell": {"a": 10.384, "c": 4.052}, "sites": [["Pd", "8h", 0.0886, 0.3908, 0], ["Pt", "2a", 0, 0, 0], ["Pt", "8h", 0.3127, 0.5756, 0], ["Sn", "8h", 0.1196, 0.7593, 0]], "relaxed_in": "r²SCAN", "starting_structure": "a calculated one from the Alexandria database"}, "values": {"plasma_frequency_eV": 3.73, "rms_fermi_velocity_1e5_m_per_s": 4.79, "resistivity_times_mean_free_path_1e-16_ohm_m2": 18.1, "lowest_plasma_frequency_eV": 3.59, "highest_plasma_frequency_eV": 3.99, "resistivity_times_mean_free_path_along_best_axis_1e-16_ohm_m2": 15.1, "resistivity_times_mean_free_path_along_worst_axis_1e-16_ohm_m2": 20.0}, "ground_state": {"method": "r²SCAN", "program": "dft", "energy_above_hull_meV_per_atom": 88, "magnetic_order": "none"}, "notes_on_the_results": {"notes": ["The plasma frequency is 3.59 eV in the ab plane and 3.99 along c, with a root mean square of 3.73. On their own k-mesh, these sums have 0.39 states per eV and atom at the Fermi level.", "The resistivity times λ is 20.0 × 10⁻¹⁶ Ω m² in the ab plane and 15.1 along c, with a harmonic mean of 18.1."]}, "run_times": {"this_property": ["r²SCAN single point with band energies, 8 runs (13 atoms, 192 k-points): from 16 s (bands at 56 k-points) to 39 s (bands at 538 k-points) on 16 vCPUs, summing to 3.5 min.", "BoltzTraP2, band interpolation and Boltzmann transport, 4 runs (13 atoms, 6 bands): from 3 s (56 irreducible k-points) to 8 s (1,076 irreducible k-points) on 4 vCPUs (AMD EPYC), summing to 20 s.", "Together these used 57 vCPU-minutes."]}}